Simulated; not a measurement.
{"formula": "C11H13N5", "space_group": "P-1", "property": "spin–orbit splittings at the band edges", "method": {"name": "r²SCAN with spin–orbit coupling", "program": "dft", "known_error": "In our tests on 11 semiconductors with no atom heavier than tellurium, r²SCAN's split-off energies were typically 5% under the measured ones (in Carrier and Wei, arXiv:cond-mat/0403409), while its gaps are usually too narrow, and its spin splittings have had only one test against measurement (Sakano et al., arXiv:1205.3005)."}, "notes": ["The bands, and so the gap, were made self-consistent with spin–orbit coupling, with no atom moved.", "The crystal has an inversion, which with time reversal keeps every level twofold, so no band's spins are split.", "Coordinates of k are in the reciprocal axes of the conventional cell.", "The remaining notes are on the crystal's structure and ground state.", "In a crystal of molecules, the gap in r²SCAN+rVV10 was typically 35 to 45% narrower than by G₀W₀ in our tests."], "values": {"r²SCAN_gap_without_the_coupling_eV": 4.27, "r²SCAN_gap_with_the_coupling_eV": 4.27, "valence_top_at": "zone-boundary point k = (0, 0.5, 0)", "conduction_bottom_at": "zone-boundary point k = (0, 0, 0.5)", "valence_spin_splitting_meV": 0, "valence_spin_splitting_coefficient_α_eV_Å": 0, "conduction_spin_splitting_meV": 0, "conduction_spin_splitting_coefficient_α_eV_Å": 0}, "structure": {"cell": {"a": 8.43, "b": 8.579, "c": 8.878, "alpha": 108.96, "beta": 97.17, "gamma": 112.11}, "sites": [["C", "2i", 0.0233, 0.3468, 0.2513], ["C", "2i", 0.0638, 0.248, 0.772], ["C", "2i", 0.0745, 0.1027, 0.8316], ["C", "2i", 0.2294, 0.3214, 0.4244], ["C", "2i", 0.2376, 0.1724, 0.961], ["C", "2i", 0.3323, 0.8398, 0.6379], ["C", "2i", 0.3634, 0.6777, 0.2027], ["C", "2i", 0.374, 0.2306, 0.0676], ["C", "2i", 0.3814, 0.0076, 0.6322], ["C", "2i", 0.4114, 0.9666, 0.17], ["C", "2i", 0.465, 0.7084, 0.8049], ["H", "2i", 0.0397, 0.9511, 0.1218], ["H", "2i", 0.0609, 0.8128, 0.3257], ["H", "2i", 0.0665, -0.0138, 0.7272], ["H", "2i", 0.0668, 0.3636, 0.8729], ["H", "2i", 0.1738, 0.2982, 0.7202], ["H", "2i", 0.2193, 0.7083, 0.5645], ["H", "2i", 0.2259, 0.6285, 0.134], ["H", "2i", 0.2924, 0.9066, 0.0681], ["H", "2i", 0.3213, 0.0569, 0.555], ["H", "2i", 0.3445, 0.655, 0.8438], ["H", "2i", 0.3695, 0.6532, 0.3156], ["H", "2i", 0.4273, 0.6071, 0.1259], ["H", "2i", 0.455, 0.6009, 0.6908], ["N", "2i", 0.0738, 0.6815, 0.8715], ["N", "2i", 0.1235, 0.3925, 0.3966], ["N", "2i", 0.3297, 0.2697, 0.4681], ["N", "2i", 0.4629, 0.8597, 0.7621], ["N", "2i", 0.4588, 0.8747, 0.2476]], "relaxed_in": "r²SCAN+rVV10", "starting_structure": "a measured one from the Crystallography Open Database"}, "ground_state": {"method": "r²SCAN+rVV10", "program": "dft", "energy_above_hull_meV_per_atom": 290, "magnetic_order": "none"}, "notes_on_the_results": {"notes": ["Without the coupling, neither edge is a threefold level that lies clear of the other bands, so no split-off energy is given.", "The remaining notes are on the crystal's structure and ground state.", "Its volume ends 6% smaller than in the measured structure from which it began. The calculation leaves out thermal and zero-point expansion."]}, "run_times": {"this_property": ["r²SCAN single point, 2 runs (58 atoms): 9 s (3×3×3 k-mesh) and 21 s (96 k-points) on 16 vCPUs (AMD EPYC).", "r²SCAN single point with band energies, 2 runs (58 atoms, 3×3×3 k-mesh): 12 s (bands at 29 k-points) and 28 s (bands at 97 k-points) on 16 vCPUs.", "r²SCAN+SOC single point with band energies (58 atoms, 3×3×3 k-mesh, with a search for the band edges over many further k-points): 29 s on 16 vCPUs (AMD EPYC).", "Together these used 26 vCPU-minutes."]}}